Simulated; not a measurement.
{"formula": "Ru2TiIn", "space_group": "P4/mmm", "property": "relaxed structure and formation energy", "method": {"name": "r²SCAN", "program": "dft", "known_error": "On alloys and other crystals with few anions or none in our tests, it missed measured formation enthalpies by 0.05 eV per atom and volumes by 1.5% on average. Its competing phases and elements may have used any of our builds. Put on one zero, their energies agreed within 0.13 meV per atom in nine of ten, but about one magnetic run in fifty ended in another state."}, "notes": ["A learned potential took the relaxation's first steps, and DFT finished it. No distortion of lower symmetry was looked for, except any that an order of spins or orbitals brings, so the crystal may be unstable against one.", "The hull is built from a list of measured and predicted phases of these elements, in the same method. Most of those were relaxed by a learned potential and then loosely by DFT, which in a few left the potential's cell as it was.", "In our tests the cohesive energies of 22 transition metals missed by 0.4 eV per atom on average, and a compound carries its elements' errors in proportion.", "The states at the Fermi level are averaged over about 0.1 eV.", "The formation energy is relative to hcp Ru, ω-Ti (lower in r²SCAN than its usual form) and tetragonal In."], "values": {"formation_energy_eV_per_atom": -0.459, "energy_above_hull_meV_per_atom": 41, "cohesive_energy_eV_per_atom": 5.38, "band_gap_eV": 0.0, "states_at_fermi_level_per_eV_per_atom": 0.76, "unenhanced_sommerfeld_coefficient_mJ_per_K2_per_mol_of_atoms": 1.8, "density_g_per_cm3": 9.82, "volume_Å3_per_atom": 15.42, "magnetic_order": "none", "dimensions_of_bonding": 3, "is_polar": false, "nearest_neighbours_Å": {"Ru–Ti": 2.65, "Ru–In": 2.79}, "neighbours": {"Ru": "4 Ti at 2.65 Å, 4 In at 2.79 Å and 5 Ru (1 at 2.95 and 4 at 3.11 Å)", "Ti": "8 Ru at 2.65 Å, 4 Ti at 3.11 Å and 2 In at 3.19 Å", "In": "8 Ru at 2.79 Å, 4 In at 3.11 Å and 2 Ti at 3.19 Å"}, "lowest_mixture_of_other_formulas": [{"formula": "TiRu", "space_group": "Pm-3m", "share_of_atoms": 0.5, "formation_energy_eV_per_atom": -0.839, "structure_is_from": "the Materials Project"}, {"formula": "RuIn3", "space_group": "P4_2/mnm", "share_of_atoms": 0.333, "formation_energy_eV_per_atom": -0.243, "structure_is_from": "the Materials Project"}, {"formula": "Ru", "share_of_atoms": 0.167}], "energy_above_that_mixture_meV_per_atom": 41}, "structure": {"cell": {"a": 3.111, "c": 6.375}, "sites": [["Ru", "2g", 0, 0, 0.2311], ["Ti", "1c", 0.5, 0.5, 0], ["In", "1d", 0.5, 0.5, 0.5]], "relaxed_in": "r²SCAN", "before_relaxation": {"source": "a calculated one from the Alexandria database", "space_group": "P4/mmm", "cell": {"a": 3.128, "c": 6.44}, "sites": [["Ru", "2g", 0, 0, 0.2296], ["Ti", "1c", 0.5, 0.5, 0], ["In", "1d", 0.5, 0.5, 0.5]]}}, "notes_on_the_results": {"notes": ["Another structure of this formula, one built by analogy with a form of Ru₂TiAl, in space group Fm-3m, lies 30 meV per atom above the crystal.", "No lower state came from starting with parallel spins."]}, "run_times": {"relaxation_and_ground_state": ["The learned potential PET-MAD, first guess at the structure, which DFT may not use (4 atoms): 13 s on 4 vCPUs (AMD EPYC).", "r²SCAN single point, 4 runs (4 atoms): from 3 s (512 k-points, light settings) to 7 s (512 k-points, spin-polarised, light settings) on 4 vCPUs, summing to 21 s.", "r²SCAN relaxation (4 atoms, 576 k-points, 7 steps): 8 s on 4 vCPUs (AMD EPYC).", "r²SCAN relaxation (4 atoms, 3,388 k-points, 5 steps): 16 s on 16 vCPUs (Intel Xeon).", "r²SCAN single point with band energies (4 atoms, 726 k-points, bands at 306 k-points): 10 s on 4 vCPUs (Intel Xeon).", "Together these used 7.7 vCPU-minutes."]}}